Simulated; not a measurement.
{"formula": "TaW4Si10", "space_group": "I4/mmm", "property": "electric field gradients and quadrupole couplings", "method": {"name": "r²SCAN", "program": "dft", "known_error": "In our tests on 74 crystals, 83 quadrupole couplings of various elements lay typically 10% from the measured ones, and within 25% four times in five, though small ones can be far off."}, "notes": ["Spin–orbit coupling is left out, which can move the gradients at and beside Ta and W. In our tests it moved some heavy elements' by next to nothing, and Bi's in Bi₂Se₃ by over half."], "caution": "Some of these results are doubtful; see the notes after them.", "structure": {"cell": {"a": 3.219, "c": 39.403}, "sites": [["Ta", "2a", 0, 0, 0], ["W", "4e", 0, 0, 0.2005], ["W", "4e", 0, 0, 0.3984], ["Si", "4e", 0, 0, 0.0682], ["Si", "4e", 0, 0, 0.134], ["Si", "4e", 0, 0, 0.2668], ["Si", "4e", 0, 0, 0.3323], ["Si", "4e", 0, 0, 0.4654]], "relaxed_in": "r²SCAN", "starting_structure": "a calculated one from the Materials Project"}, "values": {"sites": null}, "ground_state": {"method": "r²SCAN", "program": "dft", "energy_above_hull_meV_per_atom": 16, "magnetic_order": "none"}, "notes_on_the_results": {"notes": ["The gradients are for atoms at rest. Vzz is the tensor's principal value of largest size, in 10²¹ V/m², and η its asymmetry. C_Q is the size of eQVzz/h, for ¹⁸¹Ta, which has spin 7/2 and Q = +3170 mb (Stone, IAEA, INDC(NDS)-0833, 2021). A site's number counts its element's sites in the structure's order. None is given as a value, since a gradient at Ta didn't settle.", "The gradient at Ta didn't settle, since its Vzz of about −1.12 changes by 0.38 on a coarser mesh of k-points.", "Vzz at other sites: W1 −19.1, W2 −17.8, Si1 −1.32, Si2 −0.96, Si3 −1.07, Si4 −1.19, Si5 −0.31.", "At another element's site that isn't called unsure, a coarser mesh of k-points may change the gradient by up to a quarter, or by 0.04 × 10²¹ V/m² where it is small."]}, "run_times": {"this_property": ["r²SCAN single point with electric field gradients (15 atoms, 900 k-points): 10 s on 16 vCPUs (AMD EPYC).", "r²SCAN single point with electric field gradients (15 atoms, 484 k-points): 19 s on 4 vCPUs (AMD EPYC).", "Together these used 3.9 vCPU-minutes."]}}